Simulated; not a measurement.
{"material": "amorphous Fe₇₁B₁₈Zr₁₁", "nominal_atomic_percent": {"B": 18.0, "Fe": 71.0, "Zr": 11.0}, "how_its_cells_were_made": "The learned potential PET-OMat-S 1.0 cooled 4 melts of about 100 atoms (starting temperature 3000 to 3400 K) at 83 to 93 K/ps, with its pressure corrected to DFT's, to 45% of their starting temperature, and then to 300 K in a few ps. VASP, in r²SCAN at one k-point, with collinear spin from a ferromagnetic start, then relaxed each glass's atoms and volume at 0 K. So fast a quench leaves more disorder than a real glass has, and the composition may really crystallise or unmix.", "cell": "Number 2 of 4. One cell's values scatter about the glass's.", "atoms_in_the_cell": {"B": 18, "Fe": 71, "Zr": 11}, "structure": {"method": "A learned potential's quench, relaxed in r²SCAN by VASP.", "cubic_cell_side_angstrom": 10.572, "positions_angstrom": {"B": [[2.45, 7.82, 1.64], [7.53, 7.88, 5.03], [1.9, 8.77, 8.12], [9.08, 6.38, 8.12], [0.14, 3.13, 10.22], [0.95, 9.18, 6.68], [4.9, 5.05, 0.22], [4.53, 9.09, 5.83], [8.74, 2.33, 2.62], [1.66, 7.73, 3.32], [3.73, 1.03, 0.13], [10.46, 7.9, 3.35], [4.65, 8.84, 9.73], [3.61, 1.24, 7.53], [6.62, 2.42, 7.92], [1.71, 3.32, 4.53], [5.73, 3.52, 0.44], [5.19, 0.86, 3.56]], "Fe": [[8.09, 3.58, 4.31], [8.63, 7.66, 9.59], [5.75, 4.1, 8.9], [3.15, 6.29, 3.05], [6.22, 9.74, 4.74], [7.0, 7.82, 2.89], [9.69, 8.29, 5.39], [8.1, 8.41, 7.28], [6.98, 3.25, 2.11], [9.03, 3.05, 0.74], [10.09, 5.16, 0.25], [3.42, 10.36, 9.05], [8.74, 9.35, 3.11], [6.43, 8.21, 9.17], [10.54, 1.15, 1.58], [5.94, 7.56, 6.5], [0.9, 9.38, 2.08], [8.34, 10.28, 5.64], [2.91, 5.84, 0.46], [4.46, 0.84, 5.44], [4.06, 8.27, 7.8], [8.56, 5.98, 6.12], [0.09, 7.45, 7.36], [0.03, 0.39, 6.13], [7.22, 1.14, 3.54], [2.4, 1.07, 1.69], [8.57, 1.23, 7.71], [9.57, 0.86, 3.86], [7.13, 1.85, 5.88], [1.45, 0.59, 8.02], [4.74, 6.38, 9.22], [2.84, 10.07, 6.49], [8.82, 6.66, 3.76], [1.81, 1.92, 10.09], [9.84, 1.24, 9.75], [5.96, 9.94, 2.32], [1.52, 4.51, 9.6], [7.9, 10.19, 9.41], [1.34, 1.16, 3.98], [3.14, 3.47, 8.21], [4.78, 1.89, 9.19], [0.63, 2.77, 8.06], [2.04, 4.49, 6.46], [0.99, 9.32, 4.57], [0.16, 5.18, 7.64], [2.87, 8.04, 9.99], [5.67, 10.44, 10.52], [6.98, 6.09, 8.11], [3.64, 3.33, 0.15], [6.83, 4.2, 6.53], [3.48, 2.2, 3.7], [5.02, 7.71, 4.2], [0.75, 6.41, 1.97], [10.48, 3.08, 3.42], [2.43, 6.32, 8.24], [7.39, 8.77, 0.8], [9.1, 4.72, 2.43], [2.31, 2.04, 6.09], [10.07, 9.61, 8.35], [4.85, 2.8, 6.72], [9.63, 9.63, 0.44], [7.97, 0.73, 1.26], [1.28, 10.12, 10.24], [4.53, 5.43, 6.93], [7.07, 2.15, 10.06], [3.52, 9.7, 0.92], [5.08, 1.7, 1.62], [9.27, 7.4, 1.52], [4.65, 4.39, 2.2], [5.63, 2.91, 4.19], [3.55, 4.5, 4.58]], "Zr": [[9.95, 3.0, 5.9], [5.83, 10.51, 7.55], [2.73, 7.34, 5.7], [8.66, 3.88, 8.7], [0.51, 5.61, 4.53], [7.28, 5.59, 0.52], [6.28, 5.55, 4.1], [4.94, 7.43, 1.32], [3.41, 9.64, 3.54], [0.56, 7.42, 10.01], [1.7, 3.76, 1.94]]}}, "density": {"method": "The volume that VASP's r²SCAN gave after the learned potential's quench.", "known_error": "Against 31 measured amorphous metals it was 3% high on average, and its root-mean-square error in a change was 9%.", "g_per_cm3": 7.25}}